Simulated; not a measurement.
{"material": "amorphous SiO₂/largely crystalline HfO₂ with an oxide layer of 75% Ge and 25% Ti", "family": "dipole layers between amorphous silica and largely crystalline hafnia", "design": {"dopant": "Ge", "codopant": "Ti", "share": 25}, "added_cations_1e14_per_cm2": {"Ge": 5.44, "Ti": 1.81}, "method": "Learned potentials made this structure. NEP89 quenched the two films, and PET-MAD relaxed them, and then, with every mass set to 25 u, melted the middle of the stack at 5000 K, held it at 3200 K for 4.5 ps, cooled it to 1400 K in 9 ps and then to 100 K, and relaxed it. r²SCAN at 500 eV (PAW, Γ point, dipole correction) then relaxed it for up to 12 steps, towards 0.12 eV/Å. Atoms tagged 0 stayed where the potentials put them, and those tagged 2 moved as one body. The undoped stacks' and crystalline oxides' values were calculated beforehand in the DFT code, with the same PAW files. A threshold shift is the vacuum step of a blank, which is the same stack with a layer of HfO₂, less this stack's.", "check_against_measurements": "This method missed its check: for six elements, differences between mean shifts were 0.32 V off, where 0.25 was allowed and predicting no change gives 0.44. That supports a large change's direction, and not its size. The other quantities are unchecked. No measured shift was compared for Ge. Measured with Ti alone, in other stacks: about +0.25 V for 1 nm of its oxide (Maeng et al., Applied Physics Letters 96, 082905, 2010).", "limits": "There is no silicon channel, gate metal or fixed charge, and the layer was put at the interface by hand. The potentials have no explicit long-range electrostatics. PET-MAD's energies favour large dipoles more than r²SCAN's do, so it probably exaggerates differences between layers. The slab's free faces can set its gap. The melt's height is fixed by an assumed volume for each oxide, which the added thickness mostly repeats.", "note": "This is one small glass. Its step scatters from glass to glass by 0.6 to 1.2 V, depending on the layer, so only the mean of many is a prediction. A state's shares are as the DFT code divides it among the atoms, and another division would give other shares.", "zero_of_the_shifts": "The blank only adds HfO₂ to HfO₂, which should shift nothing, yet its vacuum step lies 0.26 ± 0.05 V from that of the stack with no layer, for an unknown cause. So the zero of these shifts is unsure by about that much, and those from the blank were mostly more negative than the measured ones. This layer's mean shift is negative from the blank and positive from the stack with no layer, so the calculation doesn't show which way it moves a threshold.", "threshold_shift_of_all_cells_V": {"mean": -0.03, "standard_error": 0.064, "cells": 124, "mean_from_the_stack_with_no_layer": 0.237}, "r2SCAN": {"vacuum_step_hafnia_less_silica_eV": -1.127, "slab_gap_eV": 2.814, "highest_filled_state_shares": {"Si": 0.0, "O": 0.95, "Hf": 0.05, "Ge": 0.0, "Ti": 0.0}, "lowest_empty_state_shares": {"Si": 0.0, "O": 0.18, "Hf": 0.03, "Ge": 0.01, "Ti": 0.78}, "threshold_shift_V": -0.966, "largest_force_left_eV_per_angstrom": 0.56, "dopants": {"Ge": {"effective_coordination_number": 4.25, "oxygen_bond_angstrom": 1.778, "share_of_its_oxygens_on_Si": 0.13, "share_of_its_oxygens_on_Hf": 0.74}, "Ti": {"effective_coordination_number": 4.5, "oxygen_bond_angstrom": 1.877, "share_of_its_oxygens_on_Si": 0.1, "share_of_its_oxygens_on_Hf": 0.7}}, "Si_O_Si_bridges": 46, "oxygens_on_one_Si": 4, "O_O_bonds": 0}, "structure_from_the_learned_potentials": {"cell_angstrom": [10.5, 10.5, 29.0], "elements": "Si O Si Si Si O O O O Si O O Si O O O O O Si O O Si O O Si Si O Si O Si O O O O Si O O Si O Si O O O Si Si O Si Si Si O Si O O O Si O O O O O O O O Si O O O O O Si O O O Hf Hf Hf Hf Hf Hf O Hf O Hf O O O O O Hf Hf O O O O Hf O O O Hf O O O O O Hf O O O O Hf Hf Hf Hf O O O O O O O O Hf O Hf O O O Hf O O O O Hf O O O O Hf O Hf O O Hf O O O O O O O O Ge Ti O O O O Ge O Ti O Ge Ge O O Ge O Ge", "tags": "111101100011101111100011001001100010010001111001001111000110010000110111121221211111212122211222211112121211212212112211112112211122112222221222111111111111111111111111", "positions_angstrom": [[9.413, 8.534, 11.73], [8.981, 10.071, 11.668], [6.626, 7.726, 11.905], [2.176, 7.058, 9.417], [8.864, 7.868, 6.341], [10.347, 1.762, 12.025], [1.223, 5.784, 9.815], [5.533, 2.681, 6.678], [7.373, 4.471, 6.038], [2.384, 2.802, 8.894], [2.984, 9.723, 12.499], [9.432, 4.194, 10.237], [5.119, 4.973, 11.822], [10.433, 10.126, 8.569], [4.54, 10.035, 10.413], [8.892, 1.334, 9.776], [9.408, 7.87, 10.225], [3.235, 1.674, 9.665], [8.04, 7.461, 9.41], [9.747, 3.645, 5.389], [7.304, 3.575, 8.482], [9.928, 2.061, 5.769], [6.053, 6.24, 12.225], [8.16, 7.813, 12.519], [4.35, 5.27, 8.798], [6.373, 3.944, 7.189], [2.355, 7.951, 10.737], [0.784, 9.171, 7.557], [3.167, 4.187, 8.679], [2.986, 5.872, 13.791], [0.407, 8.465, 12.383], [6.188, 0.344, 5.659], [8.029, 0.079, 7.505], [1.421, 7.861, 8.242], [0.501, 4.512, 10.531], [2.064, 2.247, 7.43], [4.922, 0.519, 8.012], [6.074, 2.034, 11.812], [10.311, 8.581, 6.42], [8.949, 4.845, 6.171], [3.718, 6.763, 8.877], [5.202, 8.1, 16.305], [7.477, 2.351, 15.398], [8.483, 4.561, 9.004], [4.639, 0.888, 9.547], [1.906, 10.106, 6.874], [2.13, 1.106, 6.297], [8.98, 1.145, 11.384], [5.07, 1.144, 6.512], [5.334, 5.141, 7.529], [4.538, 9.987, 12.038], [5.555, 8.798, 12.495], [5.779, 1.834, 10.217], [7.727, 5.891, 9.476], [7.746, 10.481, 5.899], [3.649, 1.097, 5.713], [9.071, 6.394, 5.666], [5.059, 4.952, 10.212], [5.728, 3.542, 12.293], [9.815, 1.931, 7.398], [0.899, 1.515, 5.298], [5.123, 0.925, 12.572], [9.45, 4.824, 7.728], [9.256, 0.728, 8.337], [8.181, 7.773, 7.826], [7.981, 8.925, 5.459], [3.623, 5.117, 12.486], [7.658, 1.789, 12.056], [8.751, 1.072, 5.182], [2.045, 8.401, 12.25], [6.814, 8.073, 10.296], [1.204, 3.179, 9.933], [9.808, 7.929, 17.7], [7.093, 9.169, 23.389], [5.364, 7.637, 18.217], [8.843, 6.585, 22.29], [5.341, 1.333, 22.288], [3.611, 5.138, 19.64], [5.341, 6.582, 22.291], [8.992, 2.359, 17.355], [6.94, 4.923, 19.619], [5.294, 3.8, 19.984], [10.439, 9.9, 16.224], [1.852, 5.951, 20.224], [1.84, 10.464, 23.759], [8.995, 6.444, 20.05], [0.096, 5.176, 21.811], [6.798, 1.087, 18.135], [0.092, 9.172, 23.39], [1.841, 6.583, 22.295], [0.088, 10.425, 21.806], [3.647, 0.851, 18.073], [0.574, 0.238, 17.98], [3.59, 10.42, 21.804], [0.092, 3.919, 23.392], [7.093, 2.446, 22.0], [1.839, 2.77, 23.815], [5.248, 6.356, 20.137], [4.2, 9.791, 16.409], [3.591, 8.768, 18.092], [1.348, 5.687, 17.844], [8.843, 8.02, 23.817], [4.246, 3.052, 16.042], [5.341, 10.462, 23.76], [6.991, 10.238, 19.683], [0.093, 7.702, 22.0], [1.815, 8.869, 20.041], [8.507, 10.167, 16.232], [8.84, 10.462, 23.764], [3.478, 9.978, 19.726], [8.843, 1.334, 22.289], [3.592, 9.169, 23.388], [0.238, 9.914, 19.809], [1.842, 8.023, 23.818], [5.328, 9.07, 19.886], [9.405, 5.146, 17.568], [7.094, 10.419, 21.804], [3.591, 7.695, 22.002], [7.156, 6.456, 18.321], [0.164, 0.418, 14.563], [1.602, 5.327, 14.551], [5.149, 2.366, 18.552], [0.091, 2.453, 21.997], [0.213, 6.481, 16.494], [4.055, 5.752, 14.968], [7.093, 7.696, 22.001], [8.839, 5.211, 23.761], [8.208, 4.015, 16.242], [8.951, 1.095, 20.05], [6.632, 5.066, 15.582], [5.342, 2.77, 23.814], [3.588, 5.168, 21.808], [0.095, 5.185, 19.399], [2.939, 0.349, 15.312], [7.089, 5.17, 21.806], [3.591, 2.446, 22.0], [5.34, 5.211, 23.764], [3.59, 3.918, 23.391], [8.843, 2.77, 23.817], [1.839, 1.335, 22.286], [0.806, 8.22, 15.71], [5.342, 8.021, 23.814], [7.092, 3.917, 23.389], [1.842, 5.212, 23.771], [9.99, 3.202, 14.336], [5.332, 1.12, 20.158], [1.844, 0.975, 20.11], [1.629, 2.364, 16.651], [9.509, 5.58, 14.963], [3.171, 3.285, 18.82], [7.122, 8.837, 18.207], [8.439, 7.69, 18.778], [4.997, 4.832, 16.182], [8.835, 9.071, 19.932], [0.485, 3.114, 19.154], [8.679, 3.878, 19.881], [0.505, 4.843, 12.136], [0.086, 4.77, 13.829], [4.462, 5.707, 17.8], [1.899, 2.002, 18.4], [2.613, 7.362, 13.335], [9.293, 2.482, 19.025], [7.322, 0.922, 16.363], [6.585, 3.772, 17.822], [5.722, 0.356, 15.947], [0.434, 1.841, 13.677], [2.083, 2.493, 13.85], [2.859, 2.09, 15.411]]}, "structure_after_r2SCAN": {"cell_angstrom": [10.5, 10.5, 29.0], "elements": "Si O Si Si Si O O O O Si O O Si O O O O O Si O O Si O O Si Si O Si O Si O O O O Si O O Si O Si O O O Si Si O Si Si Si O Si O O O Si O O O O O O O O Si O O O O O Si O O O Hf Hf Hf Hf Hf Hf O Hf O Hf O O O O O Hf Hf O O O O Hf O O O Hf O O O O O Hf O O O O Hf Hf Hf Hf O O O O O O O O Hf O Hf O O O Hf O O O O Hf O O O O Hf O Hf O O Hf O O O O O O O O Ge Ti O O O O Ge O Ti O Ge Ge O O Ge O Ge", "tags": "111101100011101111100011001001100010010001111001001111000110010000110111121221211111212122211222211112121211212212112211112112211122112222221222111111111111111111111111", "positions_angstrom": [[9.402, 8.502, 11.712], [8.884, 10.012, 11.628], [6.652, 7.683, 11.897], [2.177, 7.058, 9.398], [8.864, 7.868, 6.341], [10.461, 1.551, 11.96], [1.239, 5.775, 9.79], [5.533, 2.681, 6.678], [7.373, 4.471, 6.038], [2.384, 2.802, 8.894], [2.989, 9.68, 12.476], [9.445, 4.216, 10.24], [5.209, 4.911, 11.755], [10.433, 10.126, 8.569], [4.535, 10.023, 10.412], [8.905, 1.332, 9.774], [9.416, 7.84, 10.211], [3.268, 1.702, 9.678], [8.047, 7.45, 9.402], [9.747, 3.645, 5.389], [7.304, 3.575, 8.482], [9.928, 2.061, 5.769], [6.127, 6.177, 12.169], [8.175, 7.767, 12.52], [4.35, 5.27, 8.798], [6.373, 3.944, 7.189], [2.332, 7.992, 10.678], [0.784, 9.171, 7.557], [3.167, 4.187, 8.679], [3.161, 5.845, 13.692], [0.4, 8.479, 12.347], [6.188, 0.344, 5.659], [8.029, 0.079, 7.505], [1.421, 7.861, 8.242], [0.525, 4.494, 10.483], [2.064, 2.247, 7.43], [4.922, 0.519, 8.012], [6.155, 1.984, 11.786], [10.311, 8.581, 6.42], [8.949, 4.845, 6.171], [3.718, 6.763, 8.877], [5.968, 8.079, 16.13], [7.988, 2.173, 15.268], [8.485, 4.557, 9.003], [4.651, 0.878, 9.553], [1.906, 10.106, 6.874], [2.13, 1.106, 6.297], [9.018, 1.083, 11.369], [5.07, 1.144, 6.512], [5.334, 5.141, 7.529], [4.552, 9.941, 12.036], [5.545, 8.723, 12.487], [5.84, 1.774, 10.201], [7.728, 5.884, 9.469], [7.746, 10.481, 5.899], [3.649, 1.097, 5.713], [9.071, 6.394, 5.666], [5.124, 4.908, 10.155], [5.805, 3.491, 12.246], [9.815, 1.931, 7.398], [0.899, 1.515, 5.298], [5.226, 0.858, 12.548], [9.45, 4.824, 7.728], [9.256, 0.728, 8.337], [8.181, 7.773, 7.826], [7.981, 8.925, 5.459], [3.724, 5.04, 12.404], [7.743, 1.805, 12.046], [8.751, 1.072, 5.182], [2.031, 8.376, 12.202], [6.829, 8.063, 10.297], [1.171, 3.144, 9.884], [10.395, 7.574, 17.641], [7.698, 8.698, 23.227], [5.961, 7.33, 17.971], [9.448, 6.114, 22.128], [5.945, 0.862, 22.126], [4.258, 4.705, 19.458], [5.946, 6.112, 22.13], [9.588, 1.987, 17.101], [7.564, 4.525, 19.443], [5.916, 3.365, 19.817], [10.895, 9.569, 16.069], [2.468, 5.445, 20.036], [2.445, 9.993, 23.597], [9.532, 5.961, 19.898], [0.701, 4.706, 21.649], [7.729, 0.879, 18.336], [0.697, 8.701, 23.228], [2.446, 6.112, 22.133], [0.693, 9.955, 21.644], [4.169, 0.471, 17.95], [1.147, -0.154, 17.791], [4.194, 9.95, 21.642], [0.697, 3.449, 23.23], [7.698, 1.975, 21.838], [2.444, 2.299, 23.654], [5.85, 5.922, 19.948], [4.871, 9.694, 16.318], [4.174, 8.449, 17.846], [1.855, 5.343, 17.644], [9.448, 7.55, 23.655], [4.498, 3.111, 15.361], [5.946, 9.991, 23.599], [7.596, 9.786, 19.588], [0.698, 7.231, 21.838], [2.387, 8.442, 19.86], [8.977, 9.923, 16.098], [9.444, 9.992, 23.603], [4.024, 9.55, 19.563], [9.448, 0.863, 22.128], [4.197, 8.698, 23.226], [0.801, 9.49, 19.628], [2.446, 7.552, 23.656], [5.893, 8.637, 19.681], [9.921, 4.756, 17.425], [7.698, 9.948, 21.642], [4.196, 7.225, 21.841], [7.727, 6.076, 18.123], [0.681, 0.131, 14.436], [1.91, 5.103, 14.507], [5.806, 1.898, 18.416], [0.696, 1.983, 21.835], [0.679, 6.136, 16.343], [4.32, 5.975, 14.779], [7.698, 7.225, 21.839], [9.444, 4.741, 23.6], [8.552, 3.856, 16.11], [9.715, 0.644, 19.904], [6.923, 4.865, 15.45], [5.947, 2.299, 23.652], [4.193, 4.698, 21.646], [0.692, 4.732, 19.213], [3.764, 0.169, 14.958], [7.694, 4.699, 21.644], [4.196, 1.976, 21.839], [5.944, 4.74, 23.602], [4.195, 3.447, 23.23], [9.448, 2.3, 23.656], [2.444, 0.864, 22.124], [1.141, 7.883, 15.469], [5.947, 7.55, 23.653], [7.697, 3.447, 23.228], [2.446, 4.742, 23.609], [10.429, 2.928, 14.313], [5.868, 0.651, 20.003], [2.427, 0.551, 19.924], [2.267, 1.922, 16.411], [9.808, 5.353, 14.856], [3.816, 2.896, 18.549], [7.758, 8.473, 18.079], [9.008, 7.275, 18.677], [5.22, 4.77, 15.819], [9.419, 8.606, 19.885], [1.055, 2.693, 18.898], [9.261, 3.401, 19.713], [0.636, 4.755, 12.084], [0.398, 4.509, 13.768], [4.963, 5.442, 17.561], [2.512, 1.592, 18.17], [2.562, 7.221, 13.17], [9.851, 2.028, 18.824], [8.101, 0.888, 16.474], [7.213, 3.41, 17.698], [6.256, 0.61, 16.488], [0.751, 1.564, 13.525], [2.405, 2.188, 13.512], [3.33, 1.857, 14.999]]}, "run_times": ["melt and quench of 2 cells with the learned potential PET-MAD, 64 runs (168 atoms): 2,478 to 6,967 s each on 4 vCPUs (AMD EPYC, Intel Xeon).", "r²SCAN relaxation, 127 runs (168 atoms): 91 to 1,007 s each on 16 vCPUs (AMD EPYC, Intel Xeon).", "HSE06 single point, 4 runs (168 atoms): 656 to 1,028 s each on 16 vCPUs (AMD EPYC, Intel Xeon)."]}